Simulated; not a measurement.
{"formula": "Sc2Sn", "space_group": "P6_3/mmc", "property": "orbital make-up of the electronic states", "method": {"name": "r²SCAN, with Löwdin's projections of the states", "program": "our DFT code", "known_error": "In our tests on 61 crystals, our DFT code and VASP agreed within 0.05 eV on a centre and 1 point on a share nine times in ten, but another choice of orbitals often changes a share by 10 to 60% of itself, and typically moves a centre by 0.1 eV, or by 0.3 for an early metal's d and 0.7 for a metal's p."}, "notes": ["Our DFT code projects the states on free atoms' orbitals, made orthogonal by Löwdin's method, and our own script averages over energy, so counts and shares are approximate.", "A shell's centre is the mean energy of the middle 80% of its filled states, over all its element's atoms, and its marks are the means around their 10% and 90% points. Its count includes its share of the bonds, so a formally empty shell has one too.", "Energies are from the Fermi level, and states are counted down to −17 eV. A shell may have gaps between its marks, so its centre is a mean and needn't be a level. Weight in a distant band can pull a mark far out, and the centre too.", "Densities of states are of both spins, and are converged to about 5%, except beside narrow peaks and in dips. Those at the Fermi level are averaged over about 0.1 eV, so beside a steep edge they take in its tail.", "The rest of the states lies in shells that aren't named, such as most elements' outer s, or in no orbital, as between the atoms. Most metals' empty p shells aren't projected on, so their neighbours' counts and shares take in part of that weight.", "The d shell of Sc is wide enough to take in part of the neighbours' states, so its weight in the filled states and at the Fermi level can be too high.", "These states are calculated without spin–orbit coupling, which would split Sn 5p.", "The remaining notes are on the crystal's structure and ground state.", "r²SCAN can give a metal moments that are too large, or that the real one lacks, and can choose the wrong order."], "structure": {"cell": {"a": 5.037, "c": 6.188}, "sites": [["Sc", "2a", 0, 0, 0], ["Sc", "2c", "1/3", "2/3", 0.25], ["Sn", "2d", "1/3", "2/3", 0.75]], "relaxed_in": "r²SCAN", "starting_structure": "a calculated one from the Alexandria database"}, "values": {"filled_shells": {"Sc 3d": {"electrons_per_atom": 1.9, "centre_eV": -1.59, "lower_mark_eV": -4.6, "upper_mark_eV": -0.3}, "Sn 5s": {"electrons_per_atom": 1.4, "centre_eV": -8.02, "lower_mark_eV": -8.8, "upper_mark_eV": -6.3}, "Sn 5p": {"electrons_per_atom": 3.4, "centre_eV": -2.72, "lower_mark_eV": -4.3, "upper_mark_eV": -1.5}}, "states_at_the_fermi_level_per_eV_per_atom": 0.46, "mean_states_per_eV_per_atom_in_ranges_from_the_fermi_level": {"−1.5 to 0 eV": 0.52, "−0.3 to 0 eV": 0.53, "0 to 0.3 eV": 0.48, "0 to 1.5 eV": 1.02}, "shares_at_the_fermi_level_percent": {"Sc 3d": 83, "Sn 5p": 6, "Sn 5s": 1, "the rest": 11}, "states_at_the_fermi_level_per_eV_per_atom_of_its_element": {"Sc 3d": 0.58, "Sn 5s": 0.01, "Sn 5p": 0.08}}, "ground_state": {"method": "r²SCAN", "program": "our DFT code", "energy_above_hull_meV_per_atom": 32, "magnetic_order": "ferromagnetic"}, "notes_on_the_results": {"notes": ["Within 1.5 eV of the Fermi level the density of states, per eV and atom and averaged over about 0.1 eV, is highest (1.39) at +0.70 eV. Within 1.5 eV of the Fermi level it is lowest (0.33) at −1.25 eV."]}, "run_times": {"this_property": ["Our DFT code, r²SCAN single point with density of states (6 atoms, 384 k-points, 2,475-point k-mesh for the density of states, spin-polarised): 15 s on 16 vCPUs (Intel Xeon)."]}}